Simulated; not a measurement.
{"series": "A free film of hexagonal (P-3m1) La2O3 with (10-11) faces, at its crystal's own lattice, bare", "what_changes": "the thickness", "about": "These values are gathered from the members' own records, and the series may have further members that aren't given here. A pair of members is compared in the methods that have both. The methods disagree on it if two put it in opposite orders, each by more than any stated margin, and it's otherwise too close to tell if one is within that margin. Signs are counted likewise. A percentage is null where the mean size is within the margin. Agreement between methods doesn't show that they're right.", "quantities": [{"quantity": "the mean surface energy of its two faces, in J/m²", "methods_and_checks": ["Single points, in VASP unless another code is named, on r²SCAN+rVV10 structures that the learned potential PET-MAD searched, at 0 K with static nuclei. One-shot HSE06 is HSE06's energy and levels on r²SCAN+rVV10's orbitals, without self-consistency. r²SCAN+rVV10's bare surface energies, as means over Wulff shapes, against 17 measured on oxides, nearly all by calorimetry on powders: 28% off on average (our mark is 25%), and 7 are too large in size; the changes between them are 79% off (mark 50%), and 37 of 49 go the right way. This missed our marks. The measurements disagree too: monoclinic ZrO2 has 3.45 J/m² by its heat of solution (Radha et al., 2009), and 1.93 by that of adsorbing water (Drazin and Castro, 2015). r²SCAN+rVV10's shifts of the outer atoms, against 18 from diffraction on TiO2, Al2O3, MgO and ZnO: 64% off on average (our mark is 40%), and 12 are too large in size; 16 of 18 have the right sign. This missed our marks. A search with twice the effort, from another seed, found a lower form, by over 0.02 J/m², in 0 of 40 bare films that keep their phase. The largest gain was 0.00 J/m², or 0% of their mean surface energy. The records give the forms so found, but a film with no such start may have missed as much."], "members": [{"member": "2 layers", "note": "It has left its phase, as it was cut."}, {"member": "3 layers", "note": "It has left its phase, as it was cut."}, {"member": "4 layers", "r²SCAN+rVV10": 1.504, "r²SCAN": 1.308, "PBEsol": 1.203, "LDA": 1.326, "one-shot HSE06": 1.209, "HSE06": 1.21}, {"member": "6 layers", "r²SCAN+rVV10": 1.495, "r²SCAN": 1.298, "PBEsol": 1.194, "LDA": 1.317, "one-shot HSE06": 1.201, "HSE06": 1.202}, {"member": "8 layers", "r²SCAN+rVV10": 1.497, "r²SCAN": 1.3, "PBEsol": 1.196, "LDA": 1.319, "one-shot HSE06": 1.203}], "agreement": {"margin": 0.02, "all methods": {"on_each_member's_sign": {"agree": 3, "disagree": 0}, "on_each_pair's_order": {"agree": 0, "disagree": 0, "too_close_to_tell": 3}}, "r²SCAN against r²SCAN+rVV10": {"on_each_member's_sign": {"agree": 3, "disagree": 0}, "on_each_pair's_order": {"agree": 0, "disagree": 0, "too_close_to_tell": 3}, "mean_difference": -0.197, "mean_absolute_difference_as_percent_of_the_mean_size": 13.1, "mean_absolute_difference_in_changes_between_members_as_percent_of_their_mean_size": null}, "PBEsol against r²SCAN+rVV10": {"on_each_member's_sign": {"agree": 3, "disagree": 0}, "on_each_pair's_order": {"agree": 0, "disagree": 0, "too_close_to_tell": 3}, "mean_difference": -0.301, "mean_absolute_difference_as_percent_of_the_mean_size": 20.1, "mean_absolute_difference_in_changes_between_members_as_percent_of_their_mean_size": null}, "LDA against r²SCAN+rVV10": {"on_each_member's_sign": {"agree": 3, "disagree": 0}, "on_each_pair's_order": {"agree": 0, "disagree": 0, "too_close_to_tell": 3}, "mean_difference": -0.178, "mean_absolute_difference_as_percent_of_the_mean_size": 11.9, "mean_absolute_difference_in_changes_between_members_as_percent_of_their_mean_size": null}, "one-shot HSE06 against r²SCAN+rVV10": {"on_each_member's_sign": {"agree": 3, "disagree": 0}, "on_each_pair's_order": {"agree": 0, "disagree": 0, "too_close_to_tell": 3}, "mean_difference": -0.294, "mean_absolute_difference_as_percent_of_the_mean_size": 19.6, "mean_absolute_difference_in_changes_between_members_as_percent_of_their_mean_size": null}, "HSE06 against r²SCAN+rVV10": {"on_each_member's_sign": {"agree": 2, "disagree": 0}, "on_each_pair's_order": {"agree": 0, "disagree": 0, "too_close_to_tell": 1}, "mean_difference": -0.294, "mean_absolute_difference_as_percent_of_the_mean_size": 19.6, "mean_absolute_difference_in_changes_between_members_as_percent_of_their_mean_size": null}}}, {"quantity": "the film's energy over the compound's usual crystal, in meV per cation", "methods_and_checks": ["Single points, in VASP unless another code is named, on r²SCAN+rVV10 structures that the learned potential PET-MAD searched, at 0 K with static nuclei. One-shot HSE06 is HSE06's energy and levels on r²SCAN+rVV10's orbitals, without self-consistency. r²SCAN+rVV10's bare surface energies, as means over Wulff shapes, against 17 measured on oxides, nearly all by calorimetry on powders: 28% off on average (our mark is 25%), and 7 are too large in size; the changes between them are 79% off (mark 50%), and 37 of 49 go the right way. This missed our marks. The measurements disagree too: monoclinic ZrO2 has 3.45 J/m² by its heat of solution (Radha et al., 2009), and 1.93 by that of adsorbing water (Drazin and Castro, 2015). r²SCAN+rVV10's shifts of the outer atoms, against 18 from diffraction on TiO2, Al2O3, MgO and ZnO: 64% off on average (our mark is 40%), and 12 are too large in size; 16 of 18 have the right sign. This missed our marks. A search with twice the effort, from another seed, found a lower form, by over 0.02 J/m², in 0 of 40 bare films that keep their phase. The largest gain was 0.00 J/m², or 0% of their mean surface energy. The records give the forms so found, but a film with no such start may have missed as much."], "members": [{"member": "2 layers", "note": "It has left its phase, as it was cut.", "r²SCAN+rVV10": 761.8, "r²SCAN": 617.5, "PBEsol": 588.8, "LDA": 701.5, "one-shot HSE06": 549.4, "HSE06": 551.0}, {"member": "3 layers", "note": "It has left its phase, as it was cut.", "r²SCAN+rVV10": 788.9, "r²SCAN": 668.1, "PBEsol": 618.8, "LDA": 704.5, "one-shot HSE06": 599.5, "HSE06": 599.2}, {"member": "4 layers", "r²SCAN+rVV10": 641.8, "r²SCAN": 558.4, "PBEsol": 513.7, "LDA": 566.1, "one-shot HSE06": 516.2, "HSE06": 516.4}, {"member": "6 layers", "r²SCAN+rVV10": 425.3, "r²SCAN": 369.3, "PBEsol": 339.8, "LDA": 374.6, "one-shot HSE06": 341.7, "HSE06": 341.9}, {"member": "8 layers", "r²SCAN+rVV10": 319.5, "r²SCAN": 277.4, "PBEsol": 255.3, "LDA": 281.5, "one-shot HSE06": 256.7}], "agreement": {"margin": 3.0, "all methods": {"on_each_member's_sign": {"agree": 5, "disagree": 0}, "on_each_pair's_order": {"agree": 9, "disagree": 0, "too_close_to_tell": 1}}, "r²SCAN against r²SCAN+rVV10": {"on_each_member's_sign": {"agree": 5, "disagree": 0}, "on_each_pair's_order": {"agree": 10, "disagree": 0}, "mean_difference": -89.3, "mean_absolute_difference_as_percent_of_the_mean_size": 15.2, "mean_absolute_difference_in_changes_between_members_as_percent_of_their_mean_size": 21.1}, "PBEsol against r²SCAN+rVV10": {"on_each_member's_sign": {"agree": 5, "disagree": 0}, "on_each_pair's_order": {"agree": 10, "disagree": 0}, "mean_difference": -124.0, "mean_absolute_difference_as_percent_of_the_mean_size": 21.1, "mean_absolute_difference_in_changes_between_members_as_percent_of_their_mean_size": 23.7}, "LDA against r²SCAN+rVV10": {"on_each_member's_sign": {"agree": 5, "disagree": 0}, "on_each_pair's_order": {"agree": 9, "disagree": 0, "too_close_to_tell": 1}, "mean_difference": -61.8, "mean_absolute_difference_as_percent_of_the_mean_size": 10.5, "mean_absolute_difference_in_changes_between_members_as_percent_of_their_mean_size": 9.2}, "one-shot HSE06 against r²SCAN+rVV10": {"on_each_member's_sign": {"agree": 5, "disagree": 0}, "on_each_pair's_order": {"agree": 10, "disagree": 0}, "mean_difference": -135.0, "mean_absolute_difference_as_percent_of_the_mean_size": 22.9, "mean_absolute_difference_in_changes_between_members_as_percent_of_their_mean_size": 31.8}, "HSE06 against r²SCAN+rVV10": {"on_each_member's_sign": {"agree": 4, "disagree": 0}, "on_each_pair's_order": {"agree": 6, "disagree": 0}, "mean_difference": -152.0, "mean_absolute_difference_as_percent_of_the_mean_size": 23.3, "mean_absolute_difference_in_changes_between_members_as_percent_of_their_mean_size": 36.9}}}, {"quantity": "the film's gap, in eV", "methods_and_checks": ["Single points, in VASP unless another code is named, on r²SCAN+rVV10 structures that the learned potential PET-MAD searched, at 0 K with static nuclei. One-shot HSE06 is HSE06's energy and levels on r²SCAN+rVV10's orbitals, without self-consistency. The crystals' ionisation energies in HSE06, one-shot or self-consistent, against 9 from photoemission on oxides and GaN: 7% off on average (our mark is 10%), and 3 are too large in size; the changes between them are 71% off (mark 50%), and 24 of 27 go the right way. This missed our marks. A search with twice the effort, from another seed, found a lower form, by over 0.02 J/m², in 0 of 40 bare films that keep their phase. The largest gain was 0.00 J/m², or 0% of their mean surface energy. The records give the forms so found, but a film with no such start may have missed as much. One-shot gaps are wider than self-consistent ones by 10% in TiO2, 32% in CeO2, and within 5% of them in our other compounds that had both."], "members": [{"member": "2 layers", "note": "It has left its phase, as it was cut.", "r²SCAN+rVV10": 3.64, "one-shot HSE06": 4.5, "HSE06": 4.38}, {"member": "3 layers", "note": "It has left its phase, as it was cut.", "r²SCAN+rVV10": 1.3, "one-shot HSE06": 2.04, "HSE06": 1.74}, {"member": "4 layers", "r²SCAN+rVV10": 1.56, "one-shot HSE06": 2.24, "HSE06": 1.99}, {"member": "6 layers", "r²SCAN+rVV10": 1.53, "one-shot HSE06": 2.21, "HSE06": 1.98}, {"member": "8 layers", "r²SCAN+rVV10": 1.54, "one-shot HSE06": 2.22}], "agreement": {"margin": 0.05, "all methods": {"on_each_member's_sign": {"agree": 5, "disagree": 0}, "on_each_pair's_order": {"agree": 7, "disagree": 0, "too_close_to_tell": 3}}, "one-shot HSE06 against r²SCAN+rVV10": {"on_each_member's_sign": {"agree": 5, "disagree": 0}, "on_each_pair's_order": {"agree": 7, "disagree": 0, "too_close_to_tell": 3}, "mean_difference": 0.728, "mean_absolute_difference_as_percent_of_the_mean_size": 38.0, "mean_absolute_difference_in_changes_between_members_as_percent_of_their_mean_size": 8.9}, "HSE06 against r²SCAN+rVV10": {"on_each_member's_sign": {"agree": 4, "disagree": 0}, "on_each_pair's_order": {"agree": 5, "disagree": 0, "too_close_to_tell": 1}, "mean_difference": 0.515, "mean_absolute_difference_as_percent_of_the_mean_size": 25.7, "mean_absolute_difference_in_changes_between_members_as_percent_of_their_mean_size": 13.3}}}, {"quantity": "the crystal's ionisation energy through the film's faces, as their mean, in eV", "methods_and_checks": ["Single points, in VASP unless another code is named, on r²SCAN+rVV10 structures that the learned potential PET-MAD searched, at 0 K with static nuclei. One-shot HSE06 is HSE06's energy and levels on r²SCAN+rVV10's orbitals, without self-consistency. The crystals' ionisation energies in HSE06, one-shot or self-consistent, against 9 from photoemission on oxides and GaN: 7% off on average (our mark is 10%), and 3 are too large in size; the changes between them are 71% off (mark 50%), and 24 of 27 go the right way. This missed our marks. A search with twice the effort, from another seed, found a lower form, by over 0.02 J/m², in 0 of 40 bare films that keep their phase. The largest gain was 0.00 J/m², or 0% of their mean surface energy. The records give the forms so found, but a film with no such start may have missed as much. One-shot gaps are wider than self-consistent ones by 10% in TiO2, 32% in CeO2, and within 5% of them in our other compounds that had both."], "members": [{"member": "2 layers", "note": "It has left its phase, as it was cut."}, {"member": "3 layers", "note": "It has left its phase, as it was cut."}, {"member": "4 layers", "r²SCAN+rVV10": 2.18, "one-shot HSE06": 2.89, "HSE06": 2.62}, {"member": "6 layers", "r²SCAN+rVV10": 2.35, "one-shot HSE06": 3.07, "HSE06": 2.8}, {"member": "8 layers", "r²SCAN+rVV10": 2.35, "one-shot HSE06": 3.06}], "agreement": {"margin": 0.05, "all methods": {"on_each_member's_sign": {"agree": 3, "disagree": 0}, "on_each_pair's_order": {"agree": 2, "disagree": 0, "too_close_to_tell": 1}}, "one-shot HSE06 against r²SCAN+rVV10": {"on_each_member's_sign": {"agree": 3, "disagree": 0}, "on_each_pair's_order": {"agree": 2, "disagree": 0, "too_close_to_tell": 1}, "mean_difference": 0.713, "mean_absolute_difference_as_percent_of_the_mean_size": 31.1, "mean_absolute_difference_in_changes_between_members_as_percent_of_their_mean_size": 5.9}, "HSE06 against r²SCAN+rVV10": {"on_each_member's_sign": {"agree": 2, "disagree": 0}, "on_each_pair's_order": {"agree": 1, "disagree": 0}, "mean_difference": 0.445, "mean_absolute_difference_as_percent_of_the_mean_size": 19.6, "mean_absolute_difference_in_changes_between_members_as_percent_of_their_mean_size": 5.9}}}, {"quantity": "the mean surface stress, in N/m", "methods_and_checks": ["Single points, in VASP unless another code is named, on r²SCAN+rVV10 structures that the learned potential PET-MAD searched, at 0 K with static nuclei. One-shot HSE06 is HSE06's energy and levels on r²SCAN+rVV10's orbitals, without self-consistency. It hasn't been checked against measurements. A search with twice the effort, from another seed, found a lower form, by over 0.02 J/m², in 0 of 40 bare films that keep their phase. The largest gain was 0.00 J/m², or 0% of their mean surface energy. The records give the forms so found, but a film with no such start may have missed as much."], "members": [{"member": "2 layers", "note": "It has left its phase, as it was cut."}, {"member": "3 layers", "note": "It has left its phase, as it was cut."}, {"member": "4 layers", "r²SCAN+rVV10": -1.26}, {"member": "6 layers", "r²SCAN+rVV10": -1.26}, {"member": "8 layers", "r²SCAN+rVV10": -1.32}]}]}